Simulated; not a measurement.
{"formula": "PaIr3", "space_group": "Pm-3m", "property": "optical response and colour of a metal", "method": {"name": "r²SCAN", "program": "dft", "known_error": "In our tests on 21 metals, its reflectance near 633 nm missed the measured one by 4 percentage points in the median, but by 19 to 28 in copper, TiN and AuAl₂, and in an earlier test by 38 in VN."}, "notes": ["The spectrum is that of independent particles, without local fields or spin–orbit coupling. The free electrons' damping isn't calculated, but taken as 0.1 eV. The transitions between bands are smeared by 0.1 eV, and their lifetimes, which would smooth peaks and dips, are left out.", "A reflectance is a flat surface's at normal incidence, and the colour is that of its mirror reflection in daylight. They and ε are means over polarisations. The film is free-standing and has that mean ε, and the sunlight is AM1.5G. The sphere is far smaller than the wavelength, and a value for a range is a mean over photon energy. The dip is the lowest clear local minimum from 390 to 750 nm, and its place is only rough.", "Correlation, which makes the electrons of a narrow f band heavier, is left out, so the real plasma energies are probably lower. r²SCAN misplaces the f levels of Pa, so the transitions from or to them are unreliable.", "The lowest plasmon is taken as the first energy at which ε₁ rises through zero with an ε₂ under 2, or under 5 if that zero is sharp. The strongest peak of energy loss can lie far higher. Over 8 eV ε₁ often grazes zero, so the plasmon can be many eV wide, and another zero could have counted. Its energy hasn't been tested against measurement.", "The remaining notes are on the crystal's structure and ground state.", "Few compounds of Pa have been made, so a missing competing phase is likelier than usual.", "DFT can miss strong correlation in the 5f bands of protactinium, so the real states at the Fermi level may be quite different."], "values": {"unscreened_plasma_energy_of_free_electrons_eV": 5.81, "lowest_plasmon_eV": 15.05, "interband_onset_eV": null, "reflectance_percent": {"450 nm": 48, "550 nm": 53, "633 nm": 50, "650 nm": 49}, "permittivity_at_633_nm": {"ε1": 8.8, "ε2": 21}, "dip_in_reflectance": {"wavelength_nm": 410, "reflectance_percent": 44}, "interband_ε2": {"0.5 eV": 6.1, "0.75 eV": 19, "1 eV": 43, "1.25 eV": 41, "1.5 eV": 26, "2 eV": 21, "3 eV": 15, "5 eV": 15}, "colour_CIELAB": {"L*": 77, "a*": -2, "b*": 5, "C*": 5}, "sunlight_absorbed_by_an_opaque_piece_percent": 43, "daylight_through_a_10_nm_film_percent": 20, "absorption_of_a_small_sphere_in_water_um2_per_um3": {"400 to 700 nm": 10, "700 to 1350 nm": 4.8}, "mean_interband_ε2_from_800_to_2500_nm": 30}, "structure": {"cell": {"a": 4.063}, "sites": [["Pa", "1a", 0, 0, 0], ["Ir", "3c", 0, 0.5, 0.5]], "relaxed_in": "r²SCAN", "starting_structure": "a measured one from the Crystallography Open Database"}, "ground_state": {"method": "r²SCAN", "program": "dft", "energy_above_hull_meV_per_atom": 0, "magnetic_order": "none"}, "notes_on_the_results": {"notes": ["The mean ε₁ first rises through zero at 0.78 eV, but with an ε₂ of 28 that is too damped to count as a plasmon. The lowest zero that is sharp, or has little loss, is the plasmon at 15.05 eV.", "Up to 8 eV, the mean ε₂ of the transitions between bands has local peaks of 44 at 1.1 eV, 23 at 2.2 eV, 36 at 4.1 eV and 19 at 5.8 eV. It is already over 1 at 0.3 eV, the lowest energy that is looked at, so no onset is given. A clear window, in which it stays under 1 just above the plasmon, is looked for only where the plasmon lies under 5 eV.", "Between 0.5 and 5 eV, a small sphere of it in water absorbs with its most prominent peak at 2.88 eV, where its cross-section for each volume is 13 μm² per μm³ and ε is 7.5 + 17i. By 5 eV that cross-section has risen further, to 33. The sphere's plasmon needs ε₁ near −3.5 and a small ε₂."]}, "run_times": {"this_property": ["r²SCAN single point with independent-particle optics (4 atoms, 864 k-points, 48 empty bands): 1.9 min on 4 vCPUs (AMD EPYC)."]}}